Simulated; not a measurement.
{"property": "capture of carriers at a defect's level", "host": "β-Ga₂O₃", "formula": "Ga2O3", "space_group": "C2/m", "defect": "Fe on a site of Ga next to an interstitial Li", "symbol": "Fe_Ga–Li_i", "level": "(+2/+1)", "lies_on": "site 2 of Ga's 2 kinds (6 O at a mean 2.00 Å in the crystal)", "series": ["Capture at the levels of Fe_Ga–Li_i in β-Ga₂O₃", "Capture at the (+2/+1) level of Fe_Ga in β-Ga₂O₃, alone and with a neighbouring defect", "Capture at the (+2/+1) level of Li_i in β-Ga₂O₃, alone and with a neighbouring defect"], "method": "Every value is calculated by DFT, and not measured, in our plane-wave PAW DFT code. Each is under its method's name: the screened hybrid HSE06; DD-r²SCAN, which is r²SCAN with a share of 1/ε∞ = 0.265 of unscreened exact exchange; the middle-range hybrid HISS; or plain r²SCAN, whose gap is too narrow. The cell has 170 sites, on r²SCAN's lattice, with one mean-value k-point and smooth cutoffs centred on 510 eV (HSE06 and HISS) and 540 eV (DD-r²SCAN and r²SCAN). Each charge's start came from a search of many sites, shapes and spins in r²SCAN and HSE06, on an earlier build. HSE06 relaxed those starts. To find two states that a downhill path joins, one charge's structure is then given the other charge and relaxed. Each method relaxed both states at those spins, and followed each along the line through the minima, with closed shells kept unpolarised. Lower electronic states were searched for at both minima's structures, and not at the other points. The points take a looser SCF tolerance than the default, which moved a test's energy by under 0.2 meV. Where the carrier leaves its orbital on the defect, the difference of the two curves is extended as a straight line. Levels have Kumagai and Oba's correction (Phys. Rev. B 89, 195205), and count from that method's own band edges. The ions beyond the cell are added, as a second vibration that a point charge displaces, to the relaxation energies, Huang–Rhys factors, light, barriers and cross-sections. Cross-sections follow Alkauskas, Yan and Van de Walle (Phys. Rev. B 90, 075202), on each method's anharmonic curves. All take HSE06's electron–phonon coupling with the bands within 26 meV of the edge, uncorrected for the cell's charge, and a point charge's Sommerfeld factor at HSE06's harmonic mean mass. That analysis is by our own code. There is no spin–orbit coupling, dispersion term, vibrational entropy or narrowing of the gap by vibrations.", "lab_check": {"result": "This kind missed most of the marks that were set before it was compared with measurements. Only its levels passed. The figures are HSE06's, mostly for Si, Ge and GaN, and no gate oxide or silicon nitride was checked.", "levels": "Passed in HSE06 and DD-r²SCAN, and missed in the other two. 55 of 57 were found, and missed by 0.13 eV on average (10% of the gap), and by up to 0.67. DD-r²SCAN's missed by 0.13, HISS's by 0.18 and r²SCAN's by 0.28. Differences within a host missed by 0.14 eV, which is 90% of their mean size, though those over 0.2 eV had the right sign in 93% of pairs. The only three in oxides (Ga₂O₃ and ZnO) were all about 0.4 eV too shallow (34 to 71% of their depth). HSE06's gaps of GaN and AlN are 8% too narrow, and the other hybrids' 5 to 16% too wide. Oxides' gaps may be further off.", "relaxation_energies": "Missed. 20 were too large by 0.17 eV on average (53% of the measured mean), as an offset and not a factor, and the other hybrids' were larger still. In GaN about 0.07 eV of that comes from how the measured ones are defined. Changes within a host were good to 28%, and those over 0.1 eV had the right sign in 96% of pairs. Ten phonon energies were 37% too low, largely as they leave out the ions beyond the cell.", "light": "Missed. All 16 energies were too low, by 0.45 eV on average (17%; DD-r²SCAN's missed by 12% and HISS's by 11%) and by up to 1.3 in ZnO, though changes over 0.2 eV within a host all had the right sign. Ten widths in GaN were within 11% on average, but their order was unreliable.", "cross_sections": "Missed badly. 30 of 44 got a value. The 16 that release under three times their relaxation energy were off by a median factor of 10, and by up to 10⁵. The other 14 were off by a median factor of about 6,000, and by up to 10¹⁰ or more, nearly all too low, as were all 7 at attractive centres.", "barriers": "Missed. The cross-sections' own had a value for only 11, which missed by 0.02 eV on average, or as much as their size. Of the 16 classical barriers on the curves, 8 were under 0.1 eV, and the rest were 0.12 to 2.3 eV. So a high barrier or a small cross-section here doesn't show that the real capture is slow."}, "known_error": "A random sample, of 69 levels of 25 defects, was repeated in HSE06 in a cell about twice as large, at one k-point. In gaps over 2 eV the levels moved by 0.3% of the gap on average, the relaxation energies by 1.5% of their mean and the barriers by 5% of theirs. In narrower gaps those were 1.3%, 7% and 27%, the last mostly in a few cases. Cross-sections typically moved under twofold, but at worst by over 10⁵ (in Ge). By the later, fuller set of those repeats, about one in nine distances between the minima, and one in seven Huang–Rhys factors, moved by 10% or more. Searching 26 crossings in all coordinates changed their barriers by about 20% of their mean, and lowered 5 by over 0.1 eV. In a small cell, VASP's HSE06 repeated 172 sums of the two relaxation energies to 0.3% of their mean in the wider gaps, and to 0.5% in the narrower. In one more it ended in another electronic state, and was 55% higher. A barrier that rests on an extended curve is rough. Searching 61 defects again, with three times the random moves, found a lower state at 7 of their 183 stable charges (4%).", "definitions": "Q is the mass-weighted distance along the straight line from the higher charge's minimum (x = 0) to the lower's (x = 1). A charge's relaxation energy is its energy at the other's structure above its own minimum. Its phonon energy is from the cell's curvature along Q about that minimum, and its Huang–Rhys factor counts the phonons in its relaxation. A barrier on the curves is the least classical energy at which the two states meet, with the carrier at its band's edge. Tunnelling or a crossing off the line can make a real activation energy far lower, and a repulsive centre's field adds to it. Marcus's is (released − λ)²/4λ, for the mean relaxation energy λ, where the two are within twofold. A capture is inverted if it releases more than the final charge's relaxation energy. Light's energies are vertical ones, between the level and that band's edge. They're given where they lie in the gap and both charges keep the carrier on the defect, and don't show that it glows. A width is at half height, for a Gaussian. It takes one vibration along the line for all those in the cell, and so is narrower than they would give wherever soft and stiff ones both take part. A cross-section is for direct capture by many phonons alone, into one final structure, and is the coefficient over √(3kT/m), with the density-of-states mass. It leaves out capture through excited or hydrogen-like states, other vibrations, Auger capture and light, so a real one can be far larger. The carrier is taken to be in its band, though many oxides trap holes by themselves. A host's atom between the sites, with an empty site beside it, has sometimes just swung aside by about 1 Å, with its bonds whole. A small v is a vacancy.", "notes_with_values_in_HSE06_unless_they_name_another_method": ["In this host HSE06 traps a hole with no defect, about 0.24 eV from its band's edge. So a defect binds one only by as much as its level is deeper than that.", "Some of these results are doubtful; see the notes after them."], "band_gap_eV": {"HSE06": 4.21, "DD-r²SCAN": 5.54, "HISS": 5.39, "r²SCAN": 3.02}, "level_above_valence_band_eV": {"HSE06": 0.35, "DD-r²SCAN": 0.6, "HISS": 0.5, "r²SCAN": 0.2}, "distance_between_the_minima_u½Å": {"HSE06": 2.15, "DD-r²SCAN": 2.12, "HISS": 2.3, "r²SCAN": 2.04}, "longest_move_of_an_atom_Å": {"HSE06": 0.16, "DD-r²SCAN": 0.15, "HISS": 0.16, "r²SCAN": 0.16}, "part_of_each_relaxation_energy_from_ions_beyond_the_cell_eV": 0.3, "states": [{"charge": 2, "net_spin_μB": 4, "structure_in_HSE06": "One Li lies between the sites, with 4 O at 1.74 to 2.22 Å and 2 Ga at 2.30 to 2.37 Å. One Fe lies on a 6-fold site of Ga, with 6 O at 1.82 to 2.12 Å. Those two atoms are 3.10 Å apart.", "relaxation_is_a_rough_one_from_an_extended_curve_in": "HSE06 and r²SCAN", "relaxation_energy_eV": {"HSE06": 0.96, "DD-r²SCAN": 0.9, "HISS": 1.03, "r²SCAN": 0.82}, "phonon_energy_meV": {"HSE06": 37, "DD-r²SCAN": 37, "HISS": 37, "r²SCAN": 37}, "Huang_Rhys_factor": {"HSE06": 22.0, "DD-r²SCAN": 20.0, "HISS": 23.0, "r²SCAN": 18.0}}, {"charge": 1, "net_spin_μB": 5, "structure_in_HSE06": "One Li lies between the sites, with 4 O at 1.73 to 2.25 Å and 3 Ga at 2.30 to 2.61 Å. One Fe lies on a 6-fold site of Ga, with 6 O at 1.94 to 2.10 Å. Those two atoms are 3.09 Å apart.", "relaxation_energy_eV": {"HSE06": 1.2, "DD-r²SCAN": 1.18, "HISS": 1.33, "r²SCAN": 1.07}, "phonon_energy_meV": {"HSE06": 39, "DD-r²SCAN": 39, "HISS": 39, "r²SCAN": 38}, "Huang_Rhys_factor": {"HSE06": 27.0, "DD-r²SCAN": 26.0, "HISS": 30.0, "r²SCAN": 24.0}}], "electron_capture": {"reaction": "Fe_Ga–Li_i(+2) + e⁻ → Fe_Ga–Li_i(+1)", "centre": "attractive", "energy_released_eV": {"HSE06": 3.85, "DD-r²SCAN": 4.95, "HISS": 4.89, "r²SCAN": 2.83}, "Marcus's_barrier_eV": {"HSE06": 1.78, "DD-r²SCAN": "over 2.5", "HISS": "over 2.5", "r²SCAN": 0.94}, "emitted_light_eV": {"HSE06": 2.66, "DD-r²SCAN": 3.77, "HISS": 3.56, "r²SCAN": 1.76}, "its_width_at_0_K_eV": {"HSE06": 0.6, "DD-r²SCAN": 0.6, "HISS": 0.63, "r²SCAN": 0.57}, "doubts_on_the_cross_section": "In HSE06 the capture releases over three times its relaxation energy, where one vibration gives far too little, and other routes usually take over. An attractive centre often captures much faster through its hydrogen-like states.", "direct_multiphonon_cross_section_at_300_K_cm²": {"HSE06": "under 1e-24", "DD-r²SCAN": "under 1e-24", "HISS": "under 1e-24", "r²SCAN": 4.3e-22}, "in_HSE06": {"coupling_eV_per_u½Å": 0.0052, "coupling_taken_at": "Fe_Ga–Li_i(+2)", "Sommerfeld_factor_at_300_K": 15.0}}, "hole_capture": {"reaction": "Fe_Ga–Li_i(+1) + h⁺ → Fe_Ga–Li_i(+2)", "centre": "repulsive", "energy_released_eV": {"HSE06": 0.35, "DD-r²SCAN": 0.6, "HISS": 0.5, "r²SCAN": 0.2}, "barrier_on_the_curves_eV": {"DD-r²SCAN": 0.03, "HISS": 0.08}, "Marcus's_barrier_eV": {"HSE06": 0.12, "DD-r²SCAN": 0.05, "HISS": 0.1, "r²SCAN": 0.15}, "absorbed_light_that_frees_the_carrier_eV": {"HSE06": 1.55, "DD-r²SCAN": 1.77, "HISS": 1.83, "r²SCAN": 1.26}, "doubts_on_the_cross_section": "A point charge overstates the repulsion of so heavy or weakly screened a carrier.", "direct_multiphonon_cross_section_at_300_K_cm²": {"HSE06": 1.6e-21, "DD-r²SCAN": 3.3e-20, "HISS": 5e-21, "r²SCAN": 4.1e-22}, "its_range_among_the_hybrids_in_decades": 1.3, "in_HSE06": {"coupling_eV_per_u½Å": 0.018, "coupling_taken_at": "Fe_Ga–Li_i(+2)", "Sommerfeld_factor_at_300_K": 1.4e-05, "coefficient_at_300_K_cm³_per_s": 9.9e-15, "cross_section_cm²": {"150 K": 1.6e-23, "450 K": 1.7e-20}, "its_activation_energy_near_300_K_eV": 0.16}}, "agreement_between_methods": {"the_level_lies": {"in the gap's lower half": "HSE06, DD-r²SCAN, HISS and r²SCAN"}, "the_lower_barrier_on_the_curves_is": {"the hole's": "HSE06, DD-r²SCAN, HISS and r²SCAN"}, "the_electron's_capture_is": {"inverted": "HSE06, DD-r²SCAN, HISS and r²SCAN"}, "the_hole's_capture_is": {"not inverted": "HSE06, DD-r²SCAN, HISS and r²SCAN"}, "range_of_λ_among_the_hybrids_as_percent_of_its_mean": 13}, "atoms_in_HSE06": {"orbital_that_takes_the_carrier": "By Löwdin's projections at x = 0.5 and one k-point, which can make like atoms differ, it has 26% on Fe1 (mostly d), 20% on O2 (mostly p), 15% on O7 (mostly p), 14% on O6 (mostly p) and 11% on O5 (mostly p), and 2% on the half of the atoms that is furthest from the defect.", "bonds_and_near_distances_that_change_most_Å_from_+2_to_+1": ["O7–Fe1 1.935 → 2.105", "O6–Fe1 1.932 → 2.075", "Ga3–O2 2.090 → 1.957", "O2–Fe1 1.819 → 1.948", "O6–Ga5 2.238 → 2.112", "O7–Ga4 2.175 → 2.052"], "columns": "atom | place at x = 0, in Å from the defect's middle | move to x = 1, in Å | moments at x = 0 and 1, in μB | Bader charges likewise", "nearest_atoms": ["Li1 | -0.90 0.76 1.01 | -0.01 0.00 -0.04 | 0.00 0.00 | 0.87 0.87", "Fe1 | 0.90 -0.76 -1.01 | 0.02 -0.02 0.02 | 3.56 4.24 | 2.04 1.98", "O1 | 0.67 0.80 0.27 | 0.00 -0.02 -0.02 | 0.13 0.11 | -1.36 -1.39", "O4 | -1.94 -0.70 1.38 | -0.01 0.00 -0.02 | 0.00 0.00 | -1.38 -1.38", "O5 | 2.73 -0.76 -0.68 | 0.10 0.00 0.03 | 0.07 0.12 | -1.22 -1.32", "O6 | -0.95 -0.73 -1.57 | -0.09 -0.01 -0.09 | 0.00 0.08 | -1.24 -1.35", "O7 | 1.05 0.66 -2.32 | -0.02 0.13 -0.07 | -0.01 0.08 | -1.24 -1.34", "O8 | 1.04 -2.32 -2.44 | 0.00 0.02 0.03 | 0.10 0.09 | -1.32 -1.34", "O9 | -0.34 0.77 3.16 | 0.00 -0.01 -0.01 | 0.00 0.00 | -1.36 -1.37", "Ga1 | -2.43 0.77 2.72 | 0.01 -0.01 -0.02 | 0.00 0.00 | 2.03 2.02", "Ga2 | 1.21 0.79 2.08 | 0.00 -0.02 -0.02 | 0.01 0.01 | 1.95 1.95", "Ga3 | 0.90 -3.84 -1.08 | -0.01 0.03 0.08 | 0.01 0.01 | 2.05 2.05", "Ga4 | 0.89 2.33 -0.95 | 0.02 -0.04 -0.06 | 0.01 0.01 | 2.05 2.05", "Ga5 | -0.84 -2.33 -3.13 | -0.01 0.04 0.04 | 0.01 0.01 | 2.05 2.05"]}, "curves_in_HSE06": {"columns": "x | Q in u½Å | the cell's energy in eV above its own minimum, of Fe_Ga–Li_i(+2) | of Fe_Ga–Li_i(+1). Brackets mark a point that the curve leaves out, as one charge's electrons are changing their state there or before it, and a dash one that wasn't obtained.", "points": ["-1.59 | -3.43 | 2.635 | (6.564)", "-1.22 | -2.63 | 1.429 | 4.962", "-0.84 | -1.80 | 0.627 | 3.272", "-0.44 | -0.95 | 0.161 | 1.935", "0.00 | 0.00 | 0.000 | 0.899", "0.25 | 0.54 | 0.046 | 0.496", "0.50 | 1.08 | 0.177 | 0.217", "0.75 | 1.62 | 0.380 | 0.053", "1.00 | 2.15 | (0.624) | 0.000", "1.40 | 3.03 | (0.839) | 0.134", "1.86 | 4.00 | – | 0.594", "2.32 | 5.00 | – | 1.397", "2.81 | 6.06 | – | 2.601"]}, "host_crystal": {"primitive_cell_Å": ["0.0000 3.0398 0.0000", "-1.3888 0.0000 5.6410", "6.1283 -1.5199 0.0022"], "supercell_matrix": [[-2, -2, -1], [-4, 1, 0], [1, -1, -2]], "nearest_image_Å": 12.6, "means_over_directions_in_r²SCAN": {"optical_permittivity": 3.78, "static_permittivity": 11.0, "mean_longitudinal_optical_phonon_meV": 80}, "masses_of_one_band_and_valley_in_HSE06": {"electron": {"density_of_states": 0.27, "harmonic_mean": 0.27}, "hole": {"density_of_states": 3.7, "harmonic_mean": 3.6}}}, "notes_on_the_results": {"notes_with_values_in_HSE06_unless_they_name_another_method": ["In r²SCAN the search's lowest Fe_Ga–Li_i(+2) had a net spin of 2 μB, but that method's values here are at HSE06's spin.", "This Fe_Ga–Li_i(+1) lies 0.02 eV above the lowest that was found at that charge. The level between the two charges' lowest states is at 0.33 eV from the valence band's edge.", "In the search for starts this pair at +2 lay above its separated parts at every Fermi level, so there it isn't bound, and would last only while they can't move."]}, "run_times": ["HSE06 relaxation and search for lower electronic states in our DFT code, 3 runs (171 atoms): 33 to 38 s each on one H100.", "HSE06 in our DFT code: both charges' relaxations, the points of both curves, and the searches for lower electronic states (171 atoms): 288 s on one H100.", "HSE06 relaxation of the perfect supercell, and band edges in the primitive cell, in our DFT code (170 atoms): 19 s on one H200.", "HSE06 electron–phonon couplings with the band edges in our DFT code (171 atoms): 215 s on one H100.", "DD-r²SCAN in our DFT code: both charges' relaxations, the points of both curves, and the searches for lower electronic states (171 atoms): 425 s on one H100.", "DD-r²SCAN relaxation of the perfect supercell, and band edges in the primitive cell, in our DFT code (170 atoms): 17 s on one H200.", "HISS in our DFT code: both charges' relaxations, the points of both curves, and the searches for lower electronic states (171 atoms): 426 s on one H100.", "HISS relaxation of the perfect supercell, and band edges in the primitive cell, in our DFT code (170 atoms): 51 s on one H200.", "r²SCAN in our DFT code: both charges' relaxations, the points of both curves, and the searches for lower electronic states (171 atoms): 1,772 s on 32 vCPUs (AMD EPYC 9755).", "r²SCAN relaxation of the perfect supercell, and band edges in the primitive cell, in our DFT code (170 atoms): 20 s on 32 vCPUs (AMD EPYC)."]}